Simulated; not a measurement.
{"formula": "Ba2ScO3F", "space_group": "I4mm", "property": "electric field gradients and quadrupole couplings", "method": {"name": "r²SCAN", "program": "dft", "known_error": "In our tests on 74 crystals, 83 quadrupole couplings of various elements lay typically 10% from the measured ones, and within 25% four times in five, though small ones can be far off."}, "notes": ["The gradients are for atoms at rest. Vzz is the tensor's principal value of largest size. A coupling is the size of eQVzz/h, for the isotope's tabulated quadrupole moment Q (Stone, IAEA, INDC(NDS)-0833, 2021). A site's number counts its element's sites in the structure's order.", "The remaining notes are on the crystal's structure and ground state.", "The gap in r²SCAN is typically 20 to 30% too narrow, by our tests."], "structure": {"cell": {"a": 4.148, "c": 13.523}, "sites": [["Ba", "2a", 0, 0, 0], ["Ba", "2a", 0, 0, 0.275], ["Sc", "2a", 0, 0, 0.6258], ["O", "2a", 0, 0, 0.4764], ["O", "4b", 0, 0.5, 0.1447], ["F", "2a", 0, 0, 0.8036]], "relaxed_in": "r²SCAN", "starting_structure": "a calculated one from the Materials Project"}, "values": {"sites": {"Ba1": {"Vzz_1e21_V_per_m2": -1.22, "asymmetry": 0.0, "isotope": "137Ba", "quadrupole_coupling_size_MHz": 6.95, "highest_NQR_line_MHz": 3.48}, "Ba2": {"Vzz_1e21_V_per_m2": -13.5, "asymmetry": 0.0, "isotope": "137Ba", "quadrupole_coupling_size_MHz": 77.1, "highest_NQR_line_MHz": 38.5}, "Sc": {"Vzz_1e21_V_per_m2": 4.54, "asymmetry": 0.0, "Vzz_axis": "along c (towards a neighbouring O)", "isotope": "45Sc", "quadrupole_coupling_size_MHz": 24.1, "highest_NQR_line_MHz": 5.17}, "O1": {"Vzz_1e21_V_per_m2": -1.85, "asymmetry": 0.0, "isotope": "17O", "quadrupole_coupling_size_MHz": 1.15, "highest_NQR_line_MHz": 0.344}, "O2": {"Vzz_1e21_V_per_m2": 1.14, "asymmetry": 0.57, "isotope": "17O", "quadrupole_coupling_size_MHz": 0.706, "highest_NQR_line_MHz": 0.2}, "F": {"Vzz_1e21_V_per_m2": 0.24, "asymmetry": 0.0}}}, "ground_state": {"method": "r²SCAN", "program": "dft", "energy_above_hull_meV_per_atom": 0, "magnetic_order": "none"}, "run_times": {"this_property": ["r²SCAN single point with electric field gradients (7 atoms, 400 k-points): 11 s on 4 vCPUs (AMD EPYC)."]}}